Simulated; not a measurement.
{"formula": "La4PtTe3", "space_group": "Cmmm", "property": "plasma frequency and Fermi velocity", "method": {"name": "r²SCAN+rVV10", "program": "The DFT code and BoltzTraP2 26.3.1", "known_error": "In our tests on 28 metals, its plasma frequencies missed the measured ones by 13% in the median and were mostly too high, most of all in the magnets Fe and FeSn, at 1.7 and 2.6 times the measured."}, "notes": ["BoltzTraP2 interpolated the bands from 351 irreducible k-points. The sums over the Fermi surface are at 300 K, without spin–orbit coupling. The plasma frequency is Drude's, unscreened. All electrons are taken to have one mean free path λ, which isn't calculated. Correlations that make electrons heavier are left out."], "structure": {"cell": {"a": 9.21, "b": 12.934, "c": 4.372}, "sites": [["La", "4g", 0.285, 0, 0], ["La", "4j", 0, 0.2552, 0.5], ["Pt", "2c", 0.5, 0, 0.5], ["Te", "2d", 0, 0, 0.5], ["Te", "4e", 0.25, 0.25, 0]], "relaxed_in": "r²SCAN+rVV10", "starting_structure": "a calculated one from the Alexandria database"}, "values": {"plasma_frequency_eV": 2.26, "rms_fermi_velocity_1e5_m_per_s": 3.13, "resistivity_times_mean_free_path_1e-16_ohm_m2": 33.1, "lowest_plasma_frequency_eV": 1.52, "highest_plasma_frequency_eV": 2.67, "resistivity_times_mean_free_path_along_best_axis_1e-16_ohm_m2": 24.6, "resistivity_times_mean_free_path_along_worst_axis_1e-16_ohm_m2": 65.6}, "ground_state": {"method": "r²SCAN+rVV10", "program": "dft", "energy_above_hull_meV_per_atom": 29, "magnetic_order": "none"}, "notes_on_the_results": {"notes": ["The plasma frequency is 2.67 eV along a, 2.42 along c and 1.52 along b, with a root mean square of 2.26. On their own k-mesh, these sums have 0.65 states per eV and atom at the Fermi level.", "The resistivity times λ is 24.6 × 10⁻¹⁶ Ω m² along a, 28.7 along c and 65.6 along b, with a harmonic mean of 33.1."]}, "run_times": {"this_property": ["r²SCAN+rVV10 single point with band energies, 5 runs (8 atoms, 180 k-points): from 9 s (bands at 58 k-points) to 25 s (bands at 320 k-points) on 16 vCPUs (AMD EPYC), summing to 92 s.", "BoltzTraP2, band interpolation and Boltzmann transport, 3 runs (8 atoms): from 2 s (4 bands, 58 irreducible k-points) to 2 s (5 bands, 351 irreducible k-points) on 4 vCPUs (AMD EPYC), summing to 6 s.", "Together these used 25 vCPU-minutes."]}}